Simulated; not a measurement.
{"property": "adsorption energy", "adsorbate": "EtSH", "adsorbate_name": "ethanethiol", "adsorbate_formula": "C2H6S", "surface": "α-quartz SiO₂(10-10) with 7.6 vicinal silanols per nm²", "series": ["Adsorption of EtSH on hydroxylated SiO₂, changing its form and face"], "definition": "The energy of the slab with one adsorbate, less those of the relaxed clean slab and the free adsorbate, so that a negative one means binding. It has no zero-point, thermal or spin–orbit term.", "method": "Plane-wave PAW DFT, with a dipole correction and Gaussian smearing of 0.01 eV, extrapolated to none. r²SCAN+rVV10 relaxed the slabs at a cutoff of 570 eV with the Γ point. rev-vdW-DF2, RPBE-D3, HSE06-D3 and ωB97M-V are self-consistent single points on those structures, at 510 eV (570 for ωB97M-V). D3 is the dftd3 library's, with zero damping for RPBE and Becke–Johnson damping for HSE06. The free adsorbate is in a box, at Γ, relaxed from a conformer that the learned potential OrbMol chose. The DFT code's cutoffs are the middle of a smooth edge, and its single points have its search for lower electronic states. The slab's runs have no spin, and that with the adsorbate was tested for a magnetic state.", "slab": "The slab was cut from the bulk crystal, with six planes of Si. Its lowest layers are held at the bulk's places, and their cut bonds are capped with OH. Its top was annealed with the learned potential PET-MAD-S 1.6, and r²SCAN+rVV10 then chose among several forms. Its cell has 30 Si, 70 O and 20 H, and one adsorbate on one side, which is 0.76 per nm².", "search": "The learned potential PET-MAD with D3 proposed poses from 80 starts and 48 further moves. DFT took a few steps in 10 trials, and went on to relax 4. The search was for the whole molecule, and didn't look for its reactions, whose products may lie much lower. Starts were put in contact, so a barrier may lie between the gas and a structure here.", "known_errors": "Against 14 measured energies of small molecules on hydroxylated silica, r²SCAN+rVV10 failed our check. It missed them by 0.51 eV on average (95% of their mean), mostly binding too strongly, and changes between like cases by 0.30 eV (326%). The other methods' errors in the energies were 83% in rev-vdW-DF2, 78% in RPBE-D3, 101% in HSE06-D3 and 93% in ωB97M-V. All but one of those cases set a powder against the best site of a small patch of glass, which has deep hollows and strained Si. They leave out additions across a Si–O bond, by a rule made after the first results. On quartz, the one crystal, r²SCAN+rVV10's error was 5%. In 76 adsorptions of molecules on silicon and, less often, its oxide and nitride, mostly weak ones, the mean differences from our values corrected to CCSD(T) were 8% (0.05 eV) for r²SCAN+rVV10, 10% for rev-vdW-DF2, 12% for ωB97M-V, 15% for RPBE-D3 and 17% for HSE06-D3. In 70 random cases, two searches that were at least as thorough as this one differed by over 0.05 eV in five (by up to 1.2 eV, or about 50%), and in a sixth only one of them found a minimum with the molecule whole. So a lower structure is missed in a few per cent or more. In 25 cases, 1.3 to 2 times the area moved the energy by 0.02 eV on average (1%), and 0.19 at most. In 27 cases on nine crystalline faces, a slab half as thick again moved it by 0.01 eV on average (1%) and 0.08 at most, but on rutile TiO₂(110) the thickness moved it by up to 0.3 eV (12%).", "adsorption_energy_eV": {"r²SCAN+rVV10": -0.51, "rev-vdW-DF2": -0.46, "RPBE-D3": -0.47, "HSE06-D3": -0.53, "ωB97M-V": -0.49}, "agreement": "The 5 functionals agree on the sign. They span 0.07 eV, or 14% of r²SCAN+rVV10's value.", "log10_of_the_desorption_rate_per_s": {"about": "Only an estimate, which takes the binding energy for the barrier. Its prefactor of 1e16 per second is assumed, and could be off by two or three powers of ten. Each 0.1 eV of error in the energy is about another, and r²SCAN+rVV10 mostly binds too strongly, so the true rate is probably higher, and may lie outside the range. A reaction may come first.", "150 °C": {"r²SCAN+rVV10": 10, "range_over_the_functionals": [10, 11]}, "300 °C": {"r²SCAN+rVV10": 12, "range_over_the_functionals": [11, 12]}}, "in_r²SCAN+rVV10": {"geometry": {"about": "A bond here is a distance within 0.4 Å of the sum of two covalent radii, or 0.3 Å with H.", "binding": "No atom of it is within bonding distance of the surface. It accepts 1 hydrogen bond.", "hydrogen_bonds_ang": [{"surface O–H···S": 2.13}], "height_of_its_lowest_S_over_the_outermost_O_ang": 2.26, "largest_move_in_the_slab_but_for_H_ang": {"O": 0.27}, "shortest_distance_to_its_periodic_images_ang": 7.18}, "parts_of_the_energy_eV": {"straining_the_slab": 0.14, "straining_the_adsorbate": 0.03, "joining_the_two_in_those_shapes": -0.68}, "rVV10's_term_within_the_whole_eV": -0.22, "bader_charges_e": {"net_on_the_adsorbate's_atoms": 0.07, "at_its_closest_bonds_before_and_after": {"surface H (which had bonds to 1 O)": [0.64, 0.62], "adsorbate S (which had bonds to 1 C and 1 H)": [0.0, -0.02]}}, "dipole_of_the_free_adsorbate_debye": 1.72, "shift_of_the_vacuum_level_on_adsorption_eV": -0.31, "other_relaxed_structures": [{"binding": "No atom of it is within bonding distance of the surface. It donates 1 hydrogen bond and accepts 1 hydrogen bond.", "energy_from_the_same_zero_eV": -0.49}], "structure": {"about": "In Å, from the slab's nearest atom, with z along the outward normal.", "cell_ang": [[11.121, 0.0, 0.0], [0.937, 11.766, 0.0], [0.0, 0.0, 30.0]], "adsorbate": ["C 2.08 0.64 2.37", "C 1.17 1.77 1.92", "S -0.53 1.12 1.73", "H 3.10 1.02 2.48", "H 1.76 0.23 3.32", "H 2.10 -0.16 1.63", "H 1.14 2.58 2.65", "H 1.48 2.17 0.95", "H -1.07 2.20 1.14"], "nearest_atoms_of_the_slab": ["H 0.00 0.00 0.00", "O 0.83 2.07 -1.53", "H 3.68 2.69 -0.40", "O -0.09 4.15 -0.36", "H 2.08 4.37 -0.43", "O 0.48 -0.44 -0.76", "H 1.11 -1.97 -0.42", "O 4.08 1.80 -0.37", "O 3.02 4.29 -0.68", "Si -0.21 3.29 -1.73", "O -1.67 2.63 -2.01", "H -0.52 5.04 -0.37", "H -3.32 0.33 -0.39", "O -3.84 1.97 -0.70", "Si 1.03 0.52 -1.95", "O 1.53 -2.86 -0.39", "O -2.99 -0.59 -0.35", "H 3.80 -2.72 -0.44", "O 2.62 0.30 -2.14", "Si -3.25 2.90 -1.91"]}}, "orbital_levels_from_the_vacuum_eV": {"about": "A thin slab's edges differ from a thick crystal's, and may be those of either face. An empty level within 1.2 eV of the vacuum is left out.", "r²SCAN+rVV10": {"clean_slab_over_the_whole_zone": {"highest_filled": -8.49, "lowest_empty": -2.05}, "free_adsorbate": {"highest_filled": -5.78}, "with_the_adsorbate_on_the_mesh": {"highest_filled": -6.52, "lowest_empty": -1.75, "shares_of_those_on_the_adsorbate": [0.85, 0.02]}}, "HSE06": {"clean_slab_over_the_whole_zone": {"highest_filled": -9.4, "lowest_empty": -1.85}, "free_adsorbate": {"highest_filled": -6.4}, "with_the_adsorbate_on_the_mesh": {"highest_filled": -7.1, "lowest_empty": -1.55, "shares_of_those_on_the_adsorbate": [0.85, 0.02]}}}, "runs_below": "They are those on the slab with its adsorbate, and any that ran out of memory. The references' had like inputs, and are left out with their warnings. The first steps were stopped after six on purpose, which the DFT code can call a failure.", "run_times": ["search for poses with the learned potential PET-MAD-S 1.6.0 and D3 (129 atoms): 1,727 s on 16 vCPUs (AMD EPYC).", "r²SCAN+rVV10 first steps from several poses in the DFT code, 3 runs (129 atoms): 239 to 460 s each on 8 vCPUs (AMD EPYC, Intel Xeon).", "r²SCAN+rVV10 relaxation, 4 runs (129 atoms): 153 to 371 s each on 8 vCPUs (Intel Xeon).", "r²SCAN+rVV10 single point, 2 runs (129 atoms): 138 to 199 s each on 8 vCPUs (Intel Xeon).", "rev-vdW-DF2 and RPBE single points (129 atoms): 27 s on 8 vCPUs (AMD EPYC).", "HSE06 single point (129 atoms): 243 s on 8 vCPUs (AMD EPYC).", "ωB97M-V single point (129 atoms): 660 s on 8 vCPUs (AMD EPYC)."]}